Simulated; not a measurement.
{"formula": "Nb2PdSe6", "space_group": "C2/m", "property": "optical response and colour of a metal", "method": {"name": "r²SCAN+rVV10", "program": "dft", "known_error": "In our tests on 21 metals, its reflectance near 633 nm missed the measured one by 4 percentage points in the median, but by 19 to 28 in copper, TiN and AuAl₂, and in an earlier test by 38 in VN."}, "notes": ["The spectrum is that of independent particles, without local fields or spin–orbit coupling. The free electrons' damping isn't calculated, but taken as 0.1 eV. The transitions between bands are smeared by 0.1 eV, and their lifetimes, which would smooth peaks and dips, are left out.", "A reflectance is a flat surface's at normal incidence, and the colour is that of its mirror reflection in daylight. They and ε are means over polarisations. The film is free-standing and has that mean ε, and the sunlight is AM1.5G. The sphere is far smaller than the wavelength, and a value for a range is a mean over photon energy.", "Local fields would change ε most for light polarised perpendicular to its layers.", "The lowest plasmon is taken as the first energy at which ε₁ rises through zero with an ε₂ under 2, or under 5 if that zero is sharp. The strongest peak of energy loss can lie far higher. Over 8 eV ε₁ often grazes zero, so the plasmon can be many eV wide, and another zero could have counted. Its energy hasn't been tested against measurement."], "values": {"unscreened_plasma_energy_of_free_electrons_eV": 1.82, "least_unscreened_plasma_energy_over_polarisations_eV": 0.44, "polarisation_of_plasmon_and_onset": "in the direction in which the crystal conducts best", "lowest_plasmon_eV": 20.19, "interband_onset_eV": null, "reflectance_percent": {"450 nm": 39, "550 nm": 38, "633 nm": 39, "650 nm": 39}, "permittivity_at_633_nm": {"ε1": 12, "ε2": 10}, "interband_ε2": {"0.5 eV": 21, "0.75 eV": 7.9, "1 eV": 6.1, "1.25 eV": 6.8, "1.5 eV": 6.5, "2 eV": 10, "3 eV": 11, "5 eV": 9.9}, "colour_CIELAB": {"L*": 68, "a*": 1, "b*": 0, "C*": 1}, "sunlight_absorbed_by_an_opaque_piece_percent": 61, "daylight_through_a_10_nm_film_percent": 36, "width_of_hyperbolic_range_eV": 0.0, "absorption_of_a_small_sphere_in_water_um2_per_um3": {"400 to 700 nm": 9.8, "700 to 1350 nm": 4.2}, "mean_interband_ε2_from_800_to_2500_nm": 8.5}, "structure": {"cell": {"a": 12.599, "b": 3.386, "c": 10.472, "beta": 116.52}, "sites": [["Pd", "2a", 0, 0, 0], ["Nb", "4i", 0.3207, 0, 0.7111], ["Se", "4i", 0.0064, 0, 0.2382], ["Se", "4i", 0.2173, 0, 0.1249], ["Se", "4i", 0.3401, 0, 0.4604]], "relaxed_in": "r²SCAN+rVV10", "starting_structure": "a calculated one, made by putting other elements into a structure from the Materials Project or the Crystallography Open Database and relaxing it with the learned potential PET-OMat"}, "ground_state": {"method": "r²SCAN+rVV10", "program": "dft", "energy_above_hull_meV_per_atom": 0, "magnetic_order": "none"}, "notes_on_the_results": {"notes": ["The free electrons' plasma energy is 1.82 eV (2.9 along b, 1.1 nearly perpendicular to the ab plane and 0.4 at 5° from a). The plasmon is given for light polarised in the direction in which the crystal conducts best. That polarisation's ε₁ first rises through zero at 1.15 eV, but with an ε₂ of 8.9 that is too damped to count as a plasmon. The lowest zero that is sharp, or has little loss, is the plasmon at 20.19 eV.", "Up to 8 eV, the mean ε₂ of the transitions between bands has local peaks of 21 at 0.5 eV, 12 at 2.7 eV and 13 at 4.0 eV. For light polarised in the direction in which the crystal conducts best, the ε₂ of the transitions between bands is already over 1 at 0.3 eV, the lowest energy that is looked at, so no onset is given. A clear window, in which it stays under 1 just above the plasmon, is looked for only where the plasmon lies under 5 eV.", "At 633 nm, by axis, ε is 6.9 + 10i along b, 13 + 4.8i at 12° from a and 16 + 15i at 38° from c. Depending on the polarisation, the reflectance runs from 34 to 45%, a contrast of 11 points.", "Between 0.5 and 5 eV, a small sphere of it in water absorbs with its most prominent peak at 1.20 eV, where its cross-section for each volume is 5.0 μm² per μm³ and ε is 1.3 + 8.3i for the polarisation that absorbs most. By 5 eV that cross-section has risen further, to 47. The sphere's plasmon needs ε₁ near −3.5 and a small ε₂.", "From 4.05 eV to 7.03 eV, ε₁ is negative for one polarisation and positive for another, and that is the widest of several such stretches. But to count as hyperbolic it has to be larger in size than ε₂ in both, and no such range is 0.05 eV wide. Within that stretch it comes nearest at 5.11 eV, where ε is −2.7 + 8.7i nearly perpendicular to the ab plane and 2.9 + 9.0i at 8° from a."]}, "run_times": {"this_property": ["r²SCAN+rVV10 single point with independent-particle optics (9 atoms, 400 k-points, 143 bands, k·p interpolation between the k-points): 51 s on 16 vCPUs (AMD EPYC)."]}}